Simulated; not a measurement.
{"formula": "MnPd4Zn5", "space_group": "P4/mmm", "property": "orbital make-up of the electronic states", "method": {"name": "r²SCAN, with Löwdin's projections of the states", "program": "our DFT code", "known_error": "In our tests on 61 crystals, our DFT code and VASP agreed within 0.05 eV on a centre and 1 point on a share nine times in ten, but another choice of orbitals often changes a share by 10 to 60% of itself, and typically moves a centre by 0.1 eV, or by 0.3 for an early metal's d and 0.7 for a metal's p."}, "notes": ["Our DFT code projects the states on free atoms' orbitals, made orthogonal by Löwdin's method, and our own script averages over energy, so counts and shares are approximate.", "A shell's centre is the mean energy of the middle 80% of its filled states, over all its element's atoms, and its marks are the means around their 10% and 90% points. Its count includes its share of the bonds, so a formally empty shell has one too.", "In our tests against measurement (in arXiv:1505.05245 and arXiv:2007.11150), r²SCAN put the d states of Zn and Cd 1.6 to 3.2 eV too high.", "Energies are from the Fermi level, and states are counted down to −12 eV, or −17 for Zn 3d. A shell may have gaps between its marks, so its centre is a mean and needn't be a level. Weight in a distant band can pull a mark far out, and the centre too.", "Densities of states are of both spins, and are converged to about 5%, except beside narrow peaks and in dips. Those at the Fermi level are averaged over about 0.1 eV, so beside a steep edge they take in its tail.", "The remaining notes are on the crystal's structure and ground state.", "r²SCAN can give a metal moments that are too large, or that the real one lacks, and can choose the wrong order."], "caution": "Some of these results are doubtful; see the notes after them.", "structure": {"cell": {"a": 3.078, "c": 14.797}, "sites": [["Mn", "1a", 0, 0, 0], ["Pd", "2g", 0, 0, 0.2], ["Pd", "2g", 0, 0, 0.4004], ["Zn", "1d", 0.5, 0.5, 0.5], ["Zn", "2h", 0.5, 0.5, 0.1027], ["Zn", "2h", 0.5, 0.5, 0.3]], "relaxed_in": "r²SCAN", "starting_structure": "a calculated one from the Alexandria database"}, "values": {"filled_shells": {"Mn 3d": {"electrons_per_atom": 5.7, "centre_eV": -3.29, "lower_mark_eV": -4.9, "upper_mark_eV": -1.2}, "Pd 4d": {"electrons_per_atom": 9.6, "centre_eV": -3.32, "lower_mark_eV": -5.5, "upper_mark_eV": -2.0}, "Zn 3d": {"electrons_per_atom": 10.0, "centre_eV": -7.5, "lower_mark_eV": -7.8, "upper_mark_eV": -6.7}}, "states_at_the_fermi_level_per_eV_per_atom": 0.35, "mean_states_per_eV_per_atom_in_ranges_from_the_fermi_level": {"−1.5 to 0 eV": 0.31, "−0.3 to 0 eV": 0.37, "0 to 0.3 eV": 0.32, "0 to 1.5 eV": 0.38}, "shares_at_the_fermi_level_percent": {"Pd 4d": 22, "Mn 3d": 21, "Zn 3d": 1, "the rest": 56}, "states_at_the_fermi_level_per_eV_per_atom_of_its_element": {"Mn 3d": 0.73, "Pd 4d": 0.2, "Zn 3d": 0.007}}, "ground_state": {"method": "r²SCAN", "program": "our DFT code", "energy_above_hull_meV_per_atom": 20, "magnetic_order": "antiferromagnetic"}, "notes_on_the_results": {"notes": ["Within 1.5 eV of the Fermi level the density of states, per eV and atom and averaged over about 0.1 eV, is highest (0.46) at +1.40 eV. Within 1.5 eV of the Fermi level it is lowest (0.22) at −1.25 eV.", "The rest of the states lies in shells that aren't named, such as most elements' outer s, or in no orbital, as between the atoms. At the Fermi level it is so large that the named shells are a poor description. Most metals' empty p shells aren't projected on, so their neighbours' counts and shares take in part of that weight.", "The remaining notes are on the crystal's structure and ground state.", "Against the structure on which the magnetic orders were first compared, the lowest one's relaxation strains the crystal by up to 2.7% and shifts atoms by up to 0.05 Å."]}, "run_times": {"this_property": ["Our DFT code, r²SCAN single point with density of states (20 atoms, 8×8×8 k-mesh, 15×15×15 k-mesh for the density of states, spin-polarised): 1.7 min on 16 vCPUs (AMD EPYC)."]}}